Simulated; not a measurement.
{"formula": "Sc2Ti4O9", "space_group": "Cc", "property": "dielectric response", "method": {"name": "r²SCAN+U (U = 1.4 eV on Ti) finite displacements for the vibrations and the Born charges, by forces and Berry phases, and HSE06 perturbation theory for the electronic permittivity, at 0 K, in its magnetic order", "program": "dft", "known_error": "In our tests of this method on magnetic insulators in which HSE06 gave a value, most of them with a U, the electronic permittivity was typically 5% from the measured one (12 crystals, whose mean errors reached 10%), and the static one typically 7% (15, many measured at room temperature, whose mean errors reached 21%)."}, "notes": ["Perturbation theory here doesn't take r²SCAN with spin, so the electronic permittivity is HSE06's, on the same structure.", "The indices and the reflectance, at normal incidence, hold well below the gap and above the vibrations, and the polarisability is by Clausius and Mossotti's relation. A single permittivity is a mean over directions, and the single index and the reflectance follow from the mean electronic permittivity. The principal indices are listed lowest first, and the birefringence is their spread.", "Tensors have x along a and y in the plane of a and b, and a Born tensor is that of the atom at its site's listed position, with a row for each direction of the field. An element's sites are numbered in the structure's order.", "The listed frequencies are harmonic, at Γ and transverse, with each degenerate set given once. Stability away from Γ wasn't calculated.", "The static permittivity is for a cell that keeps its shape, so it leaves out any part from a piezoelectric strain.", "The remaining notes are on the crystal's structure and ground state.", "r²SCAN+U can choose the wrong magnetic order, or give one to a crystal that really has none.", "A U can give moments to a compound with one d electron that really has none, as it does the metal SrVO₃, and VO₂, whose ions really pair.", "With a U, an order of the d orbitals can distort a crystal far more than it really does."], "caution": "Some of these results are doubtful; see the notes after them.", "values": {"static_permittivity": 17.9, "electronic_permittivity": 4.99, "ionic_permittivity": 12.9, "refractive_index": 2.23, "principal_refractive_indices": [2.211, 2.231, 2.261], "birefringence": 0.05, "reflectance_below_the_gap": 0.146, "electronic_polarisability_Å3_per_formula_unit": 22.8, "static_permittivity_tensor": [[18.4, 0, 0.2], [0, 17.8, 0], [0.2, 0, 17.5]], "electronic_permittivity_tensor": [[4.97, 0, -0.02], [0, 5.11, 0], [-0.02, 0, 4.89]], "born_charges_e": [{"site": "Sc1", "mean": 4.14, "tensor": [[4.5, 0.05, 0.15], [0.07, 4.12, 0.12], [0.02, -0.11, 3.8]]}, {"site": "Sc2", "mean": 4.11, "tensor": [[4.24, -0.15, -0.22], [0.02, 4.34, 0.03], [0.03, 0.14, 3.75]]}, {"site": "Ti1", "mean": 3.74, "tensor": [[3.09, 0.45, -0.16], [0.23, 4.27, 0.51], [-0.02, 0.43, 3.84]]}, {"site": "Ti2", "mean": 3.66, "tensor": [[4.17, 0.5, 0.42], [0.8, 3.4, 0.24], [0.25, 0.12, 3.4]]}, {"site": "Ti3", "mean": 3.61, "tensor": [[3.86, 0.67, -0.35], [0.66, 3.58, -0.27], [-0.26, -0.22, 3.4]]}, {"site": "Ti4", "mean": 3.68, "tensor": [[3.7, 0.62, 0.45], [0.55, 3.52, 0.27], [0.48, 0.18, 3.81]]}, {"site": "O1", "mean": -2.72, "tensor": [[-2.51, 0.29, -0.88], [0.38, -3.05, 0.3], [-1.1, 0.39, -2.61]]}, {"site": "O2", "mean": -2.66, "tensor": [[-3.1, -0.03, 0.29], [-0.11, -2.49, -0.79], [0.54, -0.7, -2.4]]}, {"site": "O3", "mean": -2.79, "tensor": [[-2.8, -0.46, 0.3], [-0.27, -2.95, -0.94], [0.3, -1.06, -2.63]]}, {"site": "O4", "mean": -2.5, "tensor": [[-2.31, -0.33, -0.73], [-0.11, -2.79, 0.43], [-0.84, 0.27, -2.42]]}, {"site": "O5", "mean": -2.54, "tensor": [[-2.75, 0.06, 0.07], [0.16, -2.42, 0.66], [0.19, 0.61, -2.44]]}, {"site": "O6", "mean": -2.34, "tensor": [[-2.37, -0.03, 0.34], [0.14, -2.24, 0.33], [0.48, 0.82, -2.4]]}, {"site": "O7", "mean": -2.49, "tensor": [[-2.45, 0.03, -0.71], [0, -2.73, -0.22], [-0.99, 0.11, -2.28]]}, {"site": "O8", "mean": -2.55, "tensor": [[-2.55, 0.15, 0.69], [0.11, -2.43, -0.95], [0.51, -0.81, -2.66]]}, {"site": "O9", "mean": -2.34, "tensor": [[-2.72, 0.14, 0.34], [-0.13, -2.15, -0.62], [0.4, -0.9, -2.15]]}], "infrared_active_frequencies_cm-1": [96, 104, 107, 108, 163, 169, 185, 194, 195, 197, 200, 204, 213, 225, 245, 249, 256, 258, 263, 266, 275, 278, 285, 293, 300, 301, 302, 308, 309, 311, 317, 321, 323, 329, 331, 332, 336, 341, 343, 347, 350, 351, 357, 360, 360, 365, 370, 377, 380, 385, 387, 389, 391, 397, 400, 406, 411, 422, 423, 439, 454, 454, 455, 463, 488, 493, 504, 506, 511, 511, 513, 515, 519, 525, 528, 530, 542, 542, 546, 563, 571, 588, 638, 653, 659, 674, 678], "permittivity_that_each_adds": [0.03, 0.02, 0.08, 0.01, 0.0, 0.0, 0.02, 0.0, 0.05, 0.04, 0.0, 0.0, 0.0, 0.02, 0.01, 0.27, 0.29, 0.01, 0.09, 0.05, 0.13, 0.01, 0.12, 0.02, 0.45, 0.24, 0.46, 0.04, 0.04, 0.22, 0.01, 1.31, 0.55, 0.62, 0.19, 0.41, 0.37, 0.54, 0.13, 0.28, 0.02, 0.04, 0.03, 0.52, 0.01, 0.03, 0.1, 0.15, 0.01, 0.16, 0.45, 0.1, 0.02, 0.3, 0.3, 0.44, 0.08, 0.27, 0.37, 0.64, 0.31, 0.24, 0.13, 0.05, 0.43, 0.01, 0.12, 0.09, 0.08, 0.07, 0.03, 0.0, 0.0, 0.05, 0.0, 0.06, 0.01, 0.01, 0.01, 0.03, 0.0, 0.0, 0.0, 0.01, 0.0, 0.01, 0.01], "other_optical_frequencies_cm-1": [], "highest_polar_longitudinal_frequency_cm-1": 735}, "structure": {"cell": {"a": 9.053, "b": 5.235, "c": 14.09, "beta": 90.23}, "sites": [["Sc", "4a", 0, 0.0077, 0], ["Sc", "4a", 0.004, 0.0194, 0.2896], ["Ti", "4a", 0.174, 0.4944, 0.4586], ["Ti", "4a", 0.1755, 0.4867, 0.6618], ["Ti", "4a", 0.3366, 0.0157, 0.1276], ["Ti", "4a", 0.3434, 0.0079, 0.3306], ["O", "4a", 0.0013, 0.304, 0.8917], ["O", "4a", 0.0155, 0.3446, 0.5668], ["O", "4a", 0.1548, 0.1617, 0.3977], ["O", "4a", 0.1707, 0.2142, 0.0583], ["O", "4a", 0.1935, 0.1302, 0.7285], ["O", "4a", 0.3191, 0.3338, 0.5618], ["O", "4a", 0.3305, 0.3233, 0.2274], ["O", "4a", 0.3513, 0.342, 0.8951], ["O", "4a", 0.49, 0.1353, 0.7264]], "relaxed_in": "r²SCAN+U (U = 1.4 eV on Ti)", "starting_structure": "a calculated one from the Alexandria database"}, "ground_state": {"method": "r²SCAN+U", "program": "dft", "energy_above_hull_meV_per_atom": 24, "magnetic_order": "antiferromagnetic"}, "notes_on_the_results": {"notes": ["Of the 12.9 that the ions add to the mean permittivity, 1.31 comes from the vibration at 321 cm⁻¹ (kinetic energy 57% O, 26% Ti and 17% Sc). The lowest vibration that adds 0.1 or more is at 249 cm⁻¹ (68% Ti, 18% Sc and 14% O), and adds 0.27. The polar vibrations' mean frequency, weighted by what each adds and taken over inverse squares, is 333 cm⁻¹.", "The lowest optical vibration's kinetic energy is 48% Ti, 29% O and 23% Sc, and the highest one's 78% O and 13% Ti.", "Where the gap without exact exchange is narrow or closed, as it is here, HSE06's electronic permittivity can be far off.", "A comparison in PBEsol, with a U of 4 eV on Ti, on the crystal relaxed again, gave no result. One of its runs stopped before its end. That relaxation, and any run in PBEsol with phonons or Berry phases, count in this record's times, but not in its values.", "The remaining notes are on the crystal's structure and ground state.", "The crystal's relaxation began in space group P-3c1 with 30 atoms in the primitive cell, and didn't keep that symmetry."]}, "run_times": {"this_property": ["r²SCAN+U finite-difference Γ-point phonons with their ground state (60 atoms, 36 k-points, spin-polarised): 3.6 h on 16 vCPUs (Intel Xeon).", "r²SCAN+U single point with Berry-phase polarisation, 91 runs (60 atoms, 84 k-points, spin-polarised): 2.2 to 19 min each on 16 vCPUs, summing to 12 h.", "HSE06 single point (60 atoms, 12 k-points, spin-polarised): 58 min on 16 vCPUs (Intel Xeon).", "HSE06 DFPT permittivity and Born charges with their ground state (60 atoms, 12 k-points, further k-points of its own for the field's response, spin-polarised): 28 min on 32 vCPUs (AMD EPYC).", "PBEsol+U single point, 3 runs (60 atoms, spin-polarised): from 23 s (16 k-points) to 52 s (60 k-points) on 16 vCPUs (AMD EPYC), summing to 1.7 min.", "PBEsol+U search for the lowest filling of the orbitals (60 atoms, 6 k-points, spin-polarised, light settings): 2.8 min on 16 vCPUs (AMD EPYC).", "PBEsol+U relaxation (60 atoms, 16 k-points, spin-polarised, 7 steps): 51 s on 16 vCPUs (AMD EPYC).", "PBEsol+U single point with band energies, 4 runs (60 atoms, 60 k-points, spin-polarised): from 62 s (bands at 11 k-points) to 2.4 min (bands at 26 k-points) on 16 vCPUs, summing to 6.6 min.", "PBEsol+U DFPT Γ-point phonons, permittivity and Born charges with their ground state, unfinished (60 atoms, 24 k-points, spin-polarised): 20 h on 16 vCPUs (Intel Xeon).", "Together these used 603 vCPU-hours."]}}